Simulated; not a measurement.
{"material": "amorphous Al₃₉Ta₃₁Ti₃₀ oxide", "nominal_atomic_percent": {"Al": 13.18, "O": 66.22, "Ta": 10.47, "Ti": 10.14}, "how_its_cells_were_made": "The learned potential PET-MAD-S 1.6 cooled 6 melts of about 101 atoms (starting temperature 4000 to 4400 K) at 88 to 98 K/ps, with its pressure corrected to DFT's, to 45% of their starting temperature, and then to 300 K in a few ps. VASP, in r²SCAN+rVV10 without spin, then relaxed each glass's atoms and volume at 0 K. Springs kept the hot anions from pairing. So fast a quench leaves more disorder than a real glass has, and the composition may really crystallise or unmix.", "cell": "Number 1 of 6. One cell's values scatter about the glass's.", "atoms_in_the_cell": {"Al": 13, "O": 67, "Ta": 11, "Ti": 10}, "structure": {"method": "A learned potential's quench, last relaxed in r²SCAN+rVV10 by our DFT code.", "cubic_cell_side_angstrom": 10.462, "positions_angstrom": {"Al": [[9.62, 0.12, 7.07], [1.88, 10.27, 0.97], [7.82, 9.16, 5.68], [3.78, 2.74, 9.0], [6.24, 6.77, 7.24], [4.64, 8.61, 1.37], [2.57, 7.12, 3.66], [1.53, 2.99, 0.59], [2.05, 10.19, 8.23], [5.59, 10.28, 3.75], [0.43, 4.8, 2.81], [7.46, 8.32, 3.02], [9.32, 3.05, 0.47]], "O": [[6.12, 1.49, 3.86], [3.37, 1.59, 5.74], [9.25, 5.42, 3.02], [3.74, 9.04, 8.49], [6.48, 6.67, 9.01], [2.49, 6.78, 5.64], [9.63, 0.65, 3.13], [1.88, 8.83, 3.98], [6.59, 4.84, 3.22], [2.18, 3.08, 8.31], [0.25, 3.39, 1.8], [9.19, 9.59, 8.54], [0.56, 9.34, 1.61], [1.49, 4.84, 0.07], [7.31, 8.17, 7.2], [4.57, 4.36, 8.75], [4.97, 3.85, 4.77], [2.46, 9.35, 6.5], [0.88, 7.2, 0.04], [1.12, 10.32, 9.86], [1.95, 1.4, 1.57], [2.83, 4.26, 6.1], [6.02, 5.39, 6.21], [9.29, 7.13, 9.09], [10.23, 4.49, 7.93], [4.81, 9.61, 5.18], [9.33, 8.19, 3.22], [3.34, 7.65, 2.05], [3.11, 3.16, 3.19], [8.07, 3.08, 1.8], [6.49, 4.62, 0.34], [3.86, 0.3, 3.14], [5.75, 8.67, 10.39], [10.41, 6.47, 5.65], [8.56, 8.84, 0.32], [6.62, 10.23, 8.82], [1.52, 6.15, 2.55], [5.05, 0.87, 0.77], [7.94, 2.38, 9.79], [1.16, 8.53, 8.34], [4.48, 6.92, 7.09], [4.12, 5.29, 1.21], [6.64, 2.8, 6.8], [0.83, 0.72, 7.4], [9.7, 9.53, 5.53], [5.54, 1.91, 9.14], [0.2, 2.48, 9.94], [3.28, 2.83, 0.25], [9.19, 4.87, 0.2], [1.07, 4.41, 4.37], [7.49, 7.57, 4.73], [5.79, 8.9, 2.62], [3.51, 6.77, 9.73], [3.46, 9.64, 0.52], [7.74, 0.24, 6.6], [4.03, 6.01, 3.9], [0.63, 3.05, 6.16], [9.16, 1.83, 7.68], [8.24, 2.87, 4.45], [7.35, 0.85, 1.45], [8.3, 5.01, 5.66], [1.57, 6.06, 7.95], [7.37, 7.0, 1.78], [7.45, 9.94, 4.02], [5.29, 3.0, 1.89], [3.35, 0.94, 8.71], [1.41, 0.95, 4.34]], "Ta": [[3.07, 10.31, 5.0], [2.04, 2.7, 4.86], [4.76, 10.34, 9.53], [7.32, 1.58, 7.99], [7.47, 8.45, 9.26], [0.04, 9.54, 3.62], [2.69, 7.58, 7.52], [7.7, 5.21, 1.68], [10.37, 8.8, 10.01], [7.89, 1.49, 3.22], [0.05, 5.67, 9.41]], "Ti": [[2.58, 6.32, 0.83], [6.86, 3.85, 5.27], [0.96, 5.05, 6.31], [5.04, 5.55, 9.9], [4.16, 5.46, 5.69], [3.78, 1.8, 1.9], [8.92, 6.31, 4.69], [4.73, 4.41, 3.0], [6.5, 2.2, 0.58], [0.54, 2.55, 8.03]]}}, "density": {"method": "The volume that VASP's r²SCAN+rVV10 gave after the learned potential's quench.", "known_error": "It was 4% from the measured density (root mean square) in 45 oxide glasses and dense films.", "g_per_cm3": 5.64}, "thermal_conductivity": {"method": "Calculated by the harmonic theory of Allen and Feldman, in r²SCAN+rVV10 without spin, by our plane-wave PAW DFT code. That relaxed the cell's atoms again at its volume, to 0.003 eV/Å, and found its force constants by perturbation theory, at 500 eV and Γ. They were interpolated to 4×4×4 wavevectors, with the long-ranged forces of the Born charges. A mode's diffusivity sums its couplings to the others by the heat flux, and we gave that sum's delta function a Gaussian's standard deviation of 1.3 meV, which is four spacings of the lower half of the modes. The modes have Bose–Einstein statistics, and the structure is frozen at every temperature. Anharmonicity, the long free paths of sound waves, any electrons' heat and a film's interfaces are left out.", "known_error": "It usually reads low, and it failed its check on films. For about 55 bulk oxide glasses at room temperature, it gave a median 0.8 of the measured value, and 0.65 to 1.1 for eight in ten. About a quarter of those were measured as diffusivities, which we multiplied by our own heat capacities. For 19 oxide and nitride films the median was 0.8 too, but that range was 0.5 to 1.6, and it predicted the changes between one laboratory's films no better than assuming none. In–Zn and In–Ga–Zn oxides read 0.45 to 0.75, and no oxide of Hf or Zr could be checked. Other temperatures are nearly unchecked, and the cold values can be much lower still, as Si₃N₄'s was at 100 K.", "cautions": ["Some of these results are doubtful; see the notes after them."], "at_300_k_w_per_m_k": 1.0, "along_x_y_and_z_at_300_k_w_per_m_k": [1.07, 0.98, 0.953], "by_temperature_w_per_m_k": {"100 K": 0.415, "150 K": 0.624, "200 K": 0.788, "250 K": 0.911, "300 K": 1.0, "400 K": 1.12, "500 K": 1.18, "600 K": 1.22}, "notes_on_the_results": {"cautions": ["In this cell, some interpolated modes away from Γ are imaginary, and are left out.", "In this cell, halving or doubling the Gaussian changes the value at 100 K by 11%."]}}, "dielectric_response": {"method": "Perturbation theory in r²SCAN+rVV10 by our DFT code, on a shifted 2×2×2 mesh, with the ions' part from the harmonic modes at Γ. One soft mode can dominate that part in a cell.", "known_error": "These weren't themselves checked against measurements. In 356 oxide cells both constants were a median 2% above those of a method in VASP, whose static constant erred by about 25% against measured oxides. That one was 1.6 to 1.8 times too high for five of nine films with much La or Zr, and only 0.4 to 0.6 of the four highest measured constants, those of Nb₂O₅, SrTa₂O₆, LaLuO₃ and a bismuth borate.", "electronic_dielectric_constant": 4.4, "static_dielectric_constant": 19.2, "mean_born_charges_e": {"Al": 3.09, "O": -2.31, "Ta": 6.06, "Ti": 4.8}}, "run_times": ["r²SCAN+rVV10 relaxation, perturbation theory with a field and Allen–Feldman sums in our DFT code (101 atoms): 482 s on 16 vCPUs (AMD EPYC)."]}